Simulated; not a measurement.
{"material": "amorphous Nb₀.₉Sc₀.₁O₂.₄ on GaN", "family": "amorphous insulators on GaN and silicon carbide", "design": {"channel": "GaN", "host": "Nb", "guest": "Sc", "share": 0.1, "nitrogen": 0}, "what": "one periodic stack of amorphous Nb₀.₉Sc₀.₁O₂.₄ and GaN(0001), with two interfaces", "formula": "Ga120Nb27Sc3H18N120O81", "method": "Quenched from the melt with the learned potential PET-MAD, and partly relaxed in r²SCAN with the channel's inner planes held. The barriers use this stack's line-up, HSE06 edges for the channel, and dielectric-dependent PBE0 edges for the vibrating glass. The channel is two mirrored halves, whose backs are capped with hydrogen and face each other across a gap.", "check_against_measurements": {"summary": "Barriers for holes were compared with 18 photoemission values from three groups, mostly of simple oxides on GaN. A change of insulator within one group's values was 0.63 eV off, against 1.03 eV for predicting no change, but among the metal oxides alone it was hardly better than predicting no change. Barriers for electrons failed the same check (1.6 eV off, no better than no change), and oxynitrides, the interface's own dipole and the other properties are unchecked.", "properties": {"barrier for holes": {"bar": "missed, with an error in a change of 0.63 eV, where 0.5 was allowed and predicting no change gives 1.03", "least_change_taken_as_resolved": "0.65 eV"}}, "failed": {"barrier for electrons": "an error in a change of 1.63 eV, against a bar of 0.50 and 1.60 for predicting no change"}}, "known_limit": "Against 12 measured cases on GaN and SiC, ten of this method's conduction edges were within about 0.8 eV, as often high as low. MgO's was about 3 eV too low, and that of an oxide of Al and Ti 1.5 eV too high. So a change in the barrier for electrons between insulators was no better than predicting none.", "caveats": ["By our own rule, a cell is partly crystallised if its cations' strongest Bragg peak is over half a perfect crystal's. Glassy ones have 0.15 to 0.4 of it, and some lie between.", "The hybrid's gaps of these glasses can miss those of real films by about 2 eV either way. Silica's is 9.9 eV against a measured 8.9 (Afanas'ev and Stesmans, 2000), and MgO's barriers on GaN are 2.3 eV for holes and 0.1 for electrons, against a measured 1.2 and 2.8 (Supardan and colleagues, 2019)."], "quench_ps": 14.1, "partly_crystallised": false, "strongest_bragg_peak_of_the_cations": 0.313, "barriers_ev": {"electrons": 1.279, "holes": 0.995}, "r2scan_gap_at_one_k_point_ev": 2.19, "largest_force_left_ev_angstrom": 0.771, "structure_from_learned_potential": {"lattice_angstrom": [[9.567, 5.524, 0.0], [-9.567, 5.524, 0.0], [0.0, 0.0, 49.425]], "sites_fractional": [["Ga", 0.9994, 0.501, 0.5673], ["Ga", 0.1653, 0.8304, 0.567], ["Ga", 0.9977, 0.9974, 0.5674], ["Ga", 0.1669, 0.3334, 0.5671], ["Ga", 0.3336, 0.6684, 0.5674], ["Ga", 0.3339, 0.1647, 0.5652], ["Ga", 0.5009, 0.4973, 0.5682], ["Ga", 0.6678, 0.8326, 0.5673], ["Ga", 0.5027, 0.9981, 0.5678], ["Ga", 0.6666, 0.3336, 0.568], ["Ga", 0.8336, 0.6662, 0.5666], ["Ga", 0.833, 0.1666, 0.5674], ["N", 0.1658, 0.6644, 0.554], ["N", 0.3345, 0.9963, 0.5549], ["N", 0.1645, 0.1646, 0.554], ["N", 0.335, 0.5007, 0.5557], ["N", 0.502, 0.8321, 0.5542], ["N", 0.5003, 0.3316, 0.5542], ["N", 0.6657, 0.6652, 0.5547], ["N", 0.8342, 0.0011, 0.5545], ["N", 0.6659, 0.1669, 0.5548], ["N", 0.8322, 0.4993, 0.5541], ["N", 0.0008, 0.834, 0.5542], ["N", 0.0001, 0.3338, 0.5551], ["Ga", 0.1664, 0.6661, 0.5149], ["Ga", 0.3337, 0.999, 0.5152], ["Ga", 0.1658, 0.1662, 0.5149], ["Ga", 0.334, 0.5004, 0.5156], ["Ga", 0.5004, 0.8332, 0.5151], ["Ga", 0.5007, 0.3336, 0.515], ["Ga", 0.6664, 0.6665, 0.5152], ["Ga", 0.8336, 0.0003, 0.5151], ["Ga", 0.6663, 0.1668, 0.5153], ["Ga", 0.8331, 0.4997, 0.515], ["Ga", 0.0003, 0.8337, 0.5149], ["Ga", 0.9999, 0.3335, 0.5153], ["N", 0.0, 0.5, 0.5022], ["N", 0.1667, 0.8333, 0.5022], ["N", 0.0, 0.0, 0.5022], ["N", 0.1667, 0.3333, 0.5022], ["N", 0.3333, 0.6667, 0.5022], ["N", 0.3333, 0.1667, 0.5022], ["N", 0.5, 0.5, 0.5022], ["N", 0.6667, 0.8333, 0.5022], ["N", 0.5, 0.0, 0.5022], ["N", 0.6667, 0.3333, 0.5022], ["N", 0.8333, 0.6667, 0.5022], ["N", 0.8333, 0.1667, 0.5022], ["Ga", 0.0, 0.5, 0.4626], ["Ga", 0.1667, 0.8333, 0.4626], ["Ga", 0.0, 0.0, 0.4626], ["Ga", 0.1667, 0.3333, 0.4626], ["Ga", 0.3333, 0.6667, 0.4626], ["Ga", 0.3333, 0.1667, 0.4626], ["Ga", 0.5, 0.5, 0.4626], ["Ga", 0.6667, 0.8333, 0.4626], ["Ga", 0.5, 0.0, 0.4626], ["Ga", 0.6667, 0.3333, 0.4626], ["Ga", 0.8333, 0.6667, 0.4626], ["Ga", 0.8333, 0.1667, 0.4626], ["N", 0.1667, 0.6667, 0.4496], ["N", 0.3333, 1.0, 0.4496], ["N", 0.1667, 0.1667, 0.4496], ["N", 0.3333, 0.5, 0.4496], ["N", 0.5, 0.8333, 0.4496], ["N", 0.5, 0.3333, 0.4496], ["N", 0.6667, 0.6667, 0.4496], ["N", 0.8333, 1.0, 0.4496], ["N", 0.6667, 0.1667, 0.4496], ["N", 0.8333, 0.5, 0.4496], ["N", 0.0, 0.8333, 0.4496], ["N", 1.0, 0.3333, 0.4496], ["Ga", 0.1667, 0.6667, 0.41], ["Ga", 0.3333, 1.0, 0.41], ["Ga", 0.1667, 0.1667, 0.41], ["Ga", 0.3333, 0.5, 0.41], ["Ga", 0.5, 0.8333, 0.41], ["Ga", 0.5, 0.3333, 0.41], ["Ga", 0.6667, 0.6667, 0.41], ["Ga", 0.8333, 1.0, 0.41], ["Ga", 0.6667, 0.1667, 0.41], ["Ga", 0.8333, 0.5, 0.41], ["Ga", 0.0, 0.8333, 0.41], ["Ga", 1.0, 0.3333, 0.41], ["N", 0.0, 0.5, 0.3971], ["N", 0.1667, 0.8333, 0.3971], ["N", 0.0, 0.0, 0.3971], ["N", 0.1667, 0.3333, 0.3971], ["N", 0.3333, 0.6667, 0.3971], ["N", 0.3333, 0.1667, 0.3971], ["N", 0.5, 0.5, 0.3971], ["N", 0.6667, 0.8333, 0.3971], ["N", 0.5, 0.0, 0.3971], ["N", 0.6667, 0.3333, 0.3971], ["N", 0.8333, 0.6667, 0.3971], ["N", 0.8333, 0.1667, 0.3971], ["Ga", 0.0, 0.5, 0.3575], ["Ga", 0.1667, 0.8333, 0.3575], ["Ga", 0.0, 0.0, 0.3575], ["Ga", 0.1667, 0.3333, 0.3575], ["Ga", 0.3333, 0.6667, 0.3575], ["Ga", 0.3333, 0.1667, 0.3575], ["Ga", 0.5, 0.5, 0.3575], ["Ga", 0.6667, 0.8333, 0.3575], ["Ga", 0.5, 0.0, 0.3575], ["Ga", 0.6667, 0.3333, 0.3575], ["Ga", 0.8333, 0.6667, 0.3575], ["Ga", 0.8333, 0.1667, 0.3575], ["N", 0.1667, 0.6667, 0.3445], ["N", 0.3333, 1.0, 0.3445], ["N", 0.1667, 0.1667, 0.3445], ["N", 0.3333, 0.5, 0.3445], ["N", 0.5, 0.8333, 0.3445], ["N", 0.5, 0.3333, 0.3445], ["N", 0.6667, 0.6667, 0.3445], ["N", 0.8333, 1.0, 0.3445], ["N", 0.6667, 0.1667, 0.3445], ["N", 0.8333, 0.5, 0.3445], ["N", 0.0, 0.8333, 0.3445], ["N", 1.0, 0.3333, 0.3445], ["H", 0.3333, 1.0, 0.3239], ["H", 0.1667, 0.1667, 0.3239], ["H", 0.3333, 0.5, 0.3239], ["H", 0.5, 0.8333, 0.3239], ["H", 0.6667, 0.6667, 0.3239], ["H", 0.6667, 0.1667, 0.3239], ["H", 0.8333, 0.5, 0.3239], ["H", 0.0, 0.8333, 0.3239], ["H", 1.0, 0.3333, 0.3239], ["Ga", 0.0001, 0.5027, 0.0015], ["Ga", 0.1663, 0.833, 0.0001], ["Ga", 0.996, 0.9989, 0.0015], ["Ga", 0.1654, 0.3334, 0.0011], ["Ga", 0.3349, 0.6667, 0.0009], ["Ga", 0.3335, 0.17, 0.0001], ["Ga", 0.5, 0.5002, 0.0005], ["Ga", 0.6627, 0.8323, 0.0001], ["Ga", 0.4959, 0.9999, 0.9981], ["Ga", 0.6667, 0.3367, 0.0017], ["Ga", 0.8329, 0.6691, 0.9999], ["Ga", 0.8305, 0.167, 0.9994], ["N", 0.1688, 0.6679, 0.0133], ["N", 0.3317, 0.0021, 0.0124], ["N", 0.1637, 0.1653, 0.0131], ["N", 0.3331, 0.4992, 0.0135], ["N", 0.4991, 0.8369, 0.0129], ["N", 0.499, 0.3345, 0.0139], ["N", 0.6654, 0.6671, 0.0134], ["N", 0.8285, 0.0006, 0.0132], ["N", 0.6627, 0.1662, 0.012], ["N", 0.8349, 0.5039, 0.0137], ["N", 0.0004, 0.833, 0.013], ["N", 0.9981, 0.3336, 0.0126], ["Ga", 0.1674, 0.6672, 0.0527], ["Ga", 0.3336, 0.0005, 0.0521], ["Ga", 0.1666, 0.1663, 0.0526], ["Ga", 0.3338, 0.5001, 0.0527], ["Ga", 0.5004, 0.8344, 0.0523], ["Ga", 0.4997, 0.3336, 0.0529], ["Ga", 0.6666, 0.6667, 0.0525], ["Ga", 0.8323, 0.0, 0.0525], ["Ga", 0.6657, 0.1659, 0.052], ["Ga", 0.8337, 0.501, 0.0529], ["Ga", 0.0001, 0.8328, 0.0525], ["Ga", 0.9996, 0.333, 0.0525], ["N", 0.0, 0.5, 0.0655], ["N", 0.1667, 0.8333, 0.0655], ["N", 0.0, 0.0, 0.0655], ["N", 0.1667, 0.3333, 0.0655], ["N", 0.3333, 0.6667, 0.0655], ["N", 0.3333, 0.1667, 0.0655], ["N", 0.5, 0.5, 0.0655], ["N", 0.6667, 0.8333, 0.0655], ["N", 0.5, 0.0, 0.0655], ["N", 0.6667, 0.3333, 0.0655], ["N", 0.8333, 0.6667, 0.0655], ["N", 0.8333, 0.1667, 0.0655], ["Ga", 0.0, 0.5, 0.1051], ["Ga", 0.1667, 0.8333, 0.1051], ["Ga", 0.0, 0.0, 0.1051], ["Ga", 0.1667, 0.3333, 0.1051], ["Ga", 0.3333, 0.6667, 0.1051], ["Ga", 0.3333, 0.1667, 0.1051], ["Ga", 0.5, 0.5, 0.1051], ["Ga", 0.6667, 0.8333, 0.1051], ["Ga", 0.5, 0.0, 0.1051], ["Ga", 0.6667, 0.3333, 0.1051], ["Ga", 0.8333, 0.6667, 0.1051], ["Ga", 0.8333, 0.1667, 0.1051], ["N", 0.1667, 0.6667, 0.118], ["N", 0.3333, 1.0, 0.118], ["N", 0.1667, 0.1667, 0.118], ["N", 0.3333, 0.5, 0.118], ["N", 0.5, 0.8333, 0.118], ["N", 0.5, 0.3333, 0.118], ["N", 0.6667, 0.6667, 0.118], ["N", 0.8333, 1.0, 0.118], ["N", 0.6667, 0.1667, 0.118], ["N", 0.8333, 0.5, 0.118], ["N", 0.0, 0.8333, 0.118], ["N", 1.0, 0.3333, 0.118], ["Ga", 0.1667, 0.6667, 0.1576], ["Ga", 0.3333, 1.0, 0.1576], ["Ga", 0.1667, 0.1667, 0.1576], ["Ga", 0.3333, 0.5, 0.1576], ["Ga", 0.5, 0.8333, 0.1576], ["Ga", 0.5, 0.3333, 0.1576], ["Ga", 0.6667, 0.6667, 0.1576], ["Ga", 0.8333, 1.0, 0.1576], ["Ga", 0.6667, 0.1667, 0.1576], ["Ga", 0.8333, 0.5, 0.1576], ["Ga", 0.0, 0.8333, 0.1576], ["Ga", 1.0, 0.3333, 0.1576], ["N", 0.0, 0.5, 0.1706], ["N", 0.1667, 0.8333, 0.1706], ["N", 0.0, 0.0, 0.1706], ["N", 0.1667, 0.3333, 0.1706], ["N", 0.3333, 0.6667, 0.1706], ["N", 0.3333, 0.1667, 0.1706], ["N", 0.5, 0.5, 0.1706], ["N", 0.6667, 0.8333, 0.1706], ["N", 0.5, 0.0, 0.1706], ["N", 0.6667, 0.3333, 0.1706], ["N", 0.8333, 0.6667, 0.1706], ["N", 0.8333, 0.1667, 0.1706], ["Ga", 0.0, 0.5, 0.2102], ["Ga", 0.1667, 0.8333, 0.2102], ["Ga", 0.0, 0.0, 0.2102], ["Ga", 0.1667, 0.3333, 0.2102], ["Ga", 0.3333, 0.6667, 0.2102], ["Ga", 0.3333, 0.1667, 0.2102], ["Ga", 0.5, 0.5, 0.2102], ["Ga", 0.6667, 0.8333, 0.2102], ["Ga", 0.5, 0.0, 0.2102], ["Ga", 0.6667, 0.3333, 0.2102], ["Ga", 0.8333, 0.6667, 0.2102], ["Ga", 0.8333, 0.1667, 0.2102], ["N", 0.1667, 0.6667, 0.2231], ["N", 0.3333, 1.0, 0.2231], ["N", 0.1667, 0.1667, 0.2231], ["N", 0.3333, 0.5, 0.2231], ["N", 0.5, 0.8333, 0.2231], ["N", 0.5, 0.3333, 0.2231], ["N", 0.6667, 0.6667, 0.2231], ["N", 0.8333, 1.0, 0.2231], ["N", 0.6667, 0.1667, 0.2231], ["N", 0.8333, 0.5, 0.2231], ["N", 0.0, 0.8333, 0.2231], ["N", 1.0, 0.3333, 0.2231], ["H", 0.3333, 1.0, 0.2438], ["H", 0.1667, 0.1667, 0.2438], ["H", 0.3333, 0.5, 0.2438], ["H", 0.5, 0.8333, 0.2438], ["H", 0.6667, 0.6667, 0.2438], ["H", 0.6667, 0.1667, 0.2438], ["H", 0.8333, 0.5, 0.2438], ["H", 0.0, 0.8333, 0.2438], ["H", 1.0, 0.3333, 0.2438], ["O", 0.1356, 0.9269, 0.8614], ["O", 0.1137, 0.2376, 0.8428], ["O", 0.0066, 0.5297, 0.9644], ["O", 0.4156, 0.8374, 0.7024], ["Nb", 0.315, 0.8773, 0.937], ["O", 0.9156, 0.283, 0.8343], ["Nb", 0.7245, 0.0404, 0.773], ["Sc", 0.3473, 0.0364, 0.8518], ["O", 0.2276, 0.1835, 0.655], ["O", 0.1528, 0.8025, 0.6041], ["O", 0.1545, 0.5312, 0.8713], ["Nb", 0.8542, 0.333, 0.6314], ["O", 0.9743, 0.8032, 0.6468], ["O", 0.3114, 0.1544, 0.6023], ["O", 0.8431, 0.1699, 0.8849], ["O", 0.9342, 0.0552, 0.8146], ["Nb", 0.0018, 0.4868, 0.8471], ["O", 0.6753, 0.2134, 0.9161], ["O", 0.9798, 0.3615, 0.9207], ["Nb", 0.4729, 0.9816, 0.7225], ["O", 0.5779, 0.0195, 0.7941], ["Nb", 0.1707, 0.1627, 0.62], ["O", 0.3756, 0.688, 0.7854], ["O", 0.7344, 0.9554, 0.8451], ["O", 0.5478, 0.3729, 0.916], ["O", 0.4126, 0.4697, 0.844], ["Nb", 0.0054, 0.5364, 0.9281], ["O", 0.595, 0.6834, 0.8208], ["O", 0.3331, 0.6981, 0.6039], ["O", 0.9923, 0.3484, 0.6493], ["Nb", 0.6713, 0.505, 0.9413], ["O", 0.2776, 0.9857, 0.9142], ["O", 0.8335, 0.5253, 0.9186], ["O", 0.3625, 0.5011, 0.9214], ["Sc", 0.0516, 0.2791, 0.8047], ["O", 0.2707, 0.3678, 0.8007], ["O", 0.5442, 0.1842, 0.8653], ["O", 0.9377, 0.8149, 0.8111], ["O", 0.7938, 0.9883, 0.923], ["Nb", 0.9005, 0.1195, 0.8546], ["O", 0.8011, 0.9578, 0.6487], ["O", 0.3609, 0.6667, 0.9641], ["O", 0.1818, 0.3364, 0.9637], ["O", 0.6764, 0.3459, 0.6054], ["O", 0.003, 0.9985, 0.6062], ["Nb", 0.8131, 0.175, 0.9248], ["Nb", 0.8308, 0.8558, 0.9397], ["O", 0.1682, 0.6939, 0.6486], ["Nb", 0.655, 0.3322, 0.8856], ["O", 0.9897, 0.0427, 0.877], ["Nb", 0.3439, 0.8221, 0.6306], ["Nb", 0.0116, 0.6714, 0.6294], ["O", 0.1761, 0.8257, 0.9626], ["O", 0.6475, 0.8088, 0.9627], ["O", 0.7333, 0.8791, 0.7817], ["O", 0.3429, 0.9871, 0.6453], ["Sc", 0.3758, 0.8687, 0.7897], ["O", 0.8298, 0.3987, 0.8689], ["Nb", 0.7939, 0.8607, 0.8183], ["Nb", 0.0534, 0.7728, 0.8332], ["O", 0.4365, 0.7982, 0.9177], ["Nb", 0.6278, 0.4536, 0.6306], ["O", 0.3598, 0.9288, 0.7535], ["Nb", 0.6055, 0.6281, 0.8584], ["Nb", 0.3434, 0.5643, 0.8131], ["O", 0.502, 0.5003, 0.962], ["Nb", 0.3464, 0.1062, 0.6728], ["O", 0.9546, 0.9725, 0.9653], ["O", 0.6846, 0.6478, 0.6461], ["O", 0.1446, 0.4875, 0.8178], ["O", 0.3466, 0.1603, 0.8207], ["O", 0.5082, 0.6883, 0.8811], ["O", 0.7026, 0.1606, 0.649], ["O", 0.5138, 0.9777, 0.6048], ["O", 0.4626, 0.9834, 0.9608], ["O", 0.821, 0.1767, 0.9625], ["O", 0.1815, 0.183, 0.9174], ["Nb", 0.4849, 0.6761, 0.9372], ["O", 0.3437, 0.2077, 0.9636], ["O", 0.8917, 0.2036, 0.7761], ["O", 0.1663, 0.3121, 0.6043], ["O", 0.5077, 0.8551, 0.6481], ["O", 0.207, 0.0005, 0.6928], ["O", 0.3547, 0.8697, 0.8716], ["O", 0.2394, 0.8628, 0.8191], ["O", 0.6311, 0.4772, 0.8677], ["Nb", 0.2969, 0.2733, 0.839], ["O", 0.0211, 0.6605, 0.864], ["O", 0.9811, 0.5022, 0.6046], ["O", 0.5133, 0.3241, 0.6538], ["O", 0.6767, 0.3844, 0.9658], ["O", 0.1784, 0.6844, 0.9157], ["O", 0.2956, 0.1797, 0.8712], ["O", 0.9772, 0.8693, 0.9157], ["O", 0.8158, 0.1672, 0.6048], ["O", 0.3644, 0.6905, 0.8411], ["O", 0.9845, 0.5886, 0.8172], ["Nb", 0.1204, 0.0158, 0.8952], ["O", 0.6637, 0.6755, 0.9232], ["O", 0.4874, 0.1292, 0.6991], ["Nb", 0.8183, 0.8123, 0.6314], ["Nb", 0.3335, 0.703, 0.8794], ["O", 0.6999, 0.8544, 0.6042], ["O", 0.6568, 0.0275, 0.7375], ["O", 0.8367, 0.4986, 0.6447], ["O", 0.5187, 0.477, 0.6047], ["Nb", 0.3041, 0.3201, 0.9414], ["Nb", 0.6727, 0.0019, 0.6303], ["O", 0.8482, 0.6831, 0.6037], ["O", 0.8159, 0.6811, 0.9626], ["O", 0.7924, 0.7597, 0.8543]]}, "structure_after_r2scan": {"lattice_angstrom": [[9.567, 5.524, 0.0], [-9.567, 5.524, 0.0], [0.0, 0.0, 49.425]], "sites_fractional": [["Ga", 0.9998, 0.5006, 0.5675], ["Ga", 0.1662, 0.8301, 0.5674], ["Ga", 0.999, 0.9976, 0.5675], ["Ga", 0.1677, 0.3328, 0.568], ["Ga", 0.3341, 0.6674, 0.5676], ["Ga", 0.3348, 0.1647, 0.5658], ["Ga", 0.5018, 0.4976, 0.568], ["Ga", 0.6687, 0.8325, 0.5673], ["Ga", 0.5031, 0.9975, 0.568], ["Ga", 0.6673, 0.3334, 0.5682], ["Ga", 0.8345, 0.6662, 0.5668], ["Ga", 0.8337, 0.1663, 0.5675], ["N", 0.1665, 0.6644, 0.5542], ["N", 0.3351, 0.9963, 0.5552], ["N", 0.1659, 0.165, 0.5543], ["N", 0.335, 0.4997, 0.5558], ["N", 0.5026, 0.8317, 0.5544], ["N", 0.501, 0.3314, 0.5544], ["N", 0.6671, 0.6655, 0.5547], ["N", 0.8353, 0.001, 0.5546], ["N", 0.6666, 0.1665, 0.555], ["N", 0.833, 0.4993, 0.5543], ["N", 0.0019, 0.8338, 0.5544], ["N", 0.0013, 0.3336, 0.5554], ["Ga", 0.1665, 0.6661, 0.5151], ["Ga", 0.3338, 0.999, 0.5153], ["Ga", 0.166, 0.1664, 0.515], ["Ga", 0.3337, 0.5, 0.5157], ["Ga", 0.5005, 0.8332, 0.5152], ["Ga", 0.5008, 0.3335, 0.5151], ["Ga", 0.6666, 0.6666, 0.5152], ["Ga", 0.8337, 0.0003, 0.5152], ["Ga", 0.6664, 0.1668, 0.5154], ["Ga", 0.8332, 0.4998, 0.5151], ["Ga", 0.0003, 0.8336, 0.5151], ["Ga", 0.0003, 0.3336, 0.5155], ["N", 0.0, 0.5, 0.5022], ["N", 0.1667, 0.8333, 0.5022], ["N", 0.0, 0.0, 0.5022], ["N", 0.1667, 0.3333, 0.5022], ["N", 0.3333, 0.6667, 0.5022], ["N", 0.3333, 0.1667, 0.5022], ["N", 0.5, 0.5, 0.5022], ["N", 0.6667, 0.8333, 0.5022], ["N", 0.5, 0.0, 0.5022], ["N", 0.6667, 0.3333, 0.5022], ["N", 0.8333, 0.6667, 0.5022], ["N", 0.8333, 0.1667, 0.5022], ["Ga", 0.0, 0.5, 0.4626], ["Ga", 0.1667, 0.8333, 0.4626], ["Ga", 0.0, 0.0, 0.4626], ["Ga", 0.1667, 0.3333, 0.4626], ["Ga", 0.3333, 0.6667, 0.4626], ["Ga", 0.3333, 0.1667, 0.4626], ["Ga", 0.5, 0.5, 0.4626], ["Ga", 0.6667, 0.8333, 0.4626], ["Ga", 0.5, 0.0, 0.4626], ["Ga", 0.6667, 0.3333, 0.4626], ["Ga", 0.8333, 0.6667, 0.4626], ["Ga", 0.8333, 0.1667, 0.4626], ["N", 0.1667, 0.6667, 0.4496], ["N", 0.3333, 1.0, 0.4496], ["N", 0.1667, 0.1667, 0.4496], ["N", 0.3333, 0.5, 0.4496], ["N", 0.5, 0.8333, 0.4496], ["N", 0.5, 0.3333, 0.4496], ["N", 0.6667, 0.6667, 0.4496], ["N", 0.8333, 1.0, 0.4496], ["N", 0.6667, 0.1667, 0.4496], ["N", 0.8333, 0.5, 0.4496], ["N", 0.0, 0.8333, 0.4496], ["N", 1.0, 0.3333, 0.4496], ["Ga", 0.1667, 0.6667, 0.41], ["Ga", 0.3333, 1.0, 0.41], ["Ga", 0.1667, 0.1667, 0.41], ["Ga", 0.3333, 0.5, 0.41], ["Ga", 0.5, 0.8333, 0.41], ["Ga", 0.5, 0.3333, 0.41], ["Ga", 0.6667, 0.6667, 0.41], ["Ga", 0.8333, 1.0, 0.41], ["Ga", 0.6667, 0.1667, 0.41], ["Ga", 0.8333, 0.5, 0.41], ["Ga", 0.0, 0.8333, 0.41], ["Ga", 1.0, 0.3333, 0.41], ["N", 0.0, 0.5, 0.3971], ["N", 0.1667, 0.8333, 0.3971], ["N", 0.0, 0.0, 0.3971], ["N", 0.1667, 0.3333, 0.3971], ["N", 0.3333, 0.6667, 0.3971], ["N", 0.3333, 0.1667, 0.3971], ["N", 0.5, 0.5, 0.3971], ["N", 0.6667, 0.8333, 0.3971], ["N", 0.5, 0.0, 0.3971], ["N", 0.6667, 0.3333, 0.3971], ["N", 0.8333, 0.6667, 0.3971], ["N", 0.8333, 0.1667, 0.3971], ["Ga", 0.0, 0.5, 0.3575], ["Ga", 0.1667, 0.8333, 0.3575], ["Ga", 0.0, 0.0, 0.3575], ["Ga", 0.1667, 0.3333, 0.3575], ["Ga", 0.3333, 0.6667, 0.3575], ["Ga", 0.3333, 0.1667, 0.3575], ["Ga", 0.5, 0.5, 0.3575], ["Ga", 0.6667, 0.8333, 0.3575], ["Ga", 0.5, 0.0, 0.3575], ["Ga", 0.6667, 0.3333, 0.3575], ["Ga", 0.8333, 0.6667, 0.3575], ["Ga", 0.8333, 0.1667, 0.3575], ["N", 0.1667, 0.6667, 0.3445], ["N", 0.3333, 1.0, 0.3445], ["N", 0.1667, 0.1667, 0.3445], ["N", 0.3333, 0.5, 0.3445], ["N", 0.5, 0.8333, 0.3445], ["N", 0.5, 0.3333, 0.3445], ["N", 0.6667, 0.6667, 0.3445], ["N", 0.8333, 1.0, 0.3445], ["N", 0.6667, 0.1667, 0.3445], ["N", 0.8333, 0.5, 0.3445], ["N", 0.0, 0.8333, 0.3445], ["N", 1.0, 0.3333, 0.3445], ["H", 0.3333, 1.0, 0.3239], ["H", 0.1667, 0.1667, 0.3239], ["H", 0.3333, 0.5, 0.3239], ["H", 0.5, 0.8333, 0.3239], ["H", 0.6667, 0.6667, 0.3239], ["H", 0.6667, 0.1667, 0.3239], ["H", 0.8333, 0.5, 0.3239], ["H", 0.0, 0.8333, 0.3239], ["H", 1.0, 0.3333, 0.3239], ["Ga", 0.9995, 0.5026, 0.0009], ["Ga", 0.166, 0.8325, 0.9995], ["Ga", 0.9952, 0.9983, 0.0013], ["Ga", 0.1657, 0.3328, 0.0004], ["Ga", 0.3343, 0.6663, 0.0008], ["Ga", 0.3336, 0.1698, 0.0], ["Ga", 0.4996, 0.5, 0.0004], ["Ga", 0.662, 0.8318, 0.0], ["Ga", 0.4951, 0.999, 0.9977], ["Ga", 0.6659, 0.3367, 0.0015], ["Ga", 0.8317, 0.6686, 0.9999], ["Ga", 0.8298, 0.1666, 0.999], ["N", 0.1681, 0.6675, 0.013], ["N", 0.3314, 0.0015, 0.0121], ["N", 0.1635, 0.1649, 0.0129], ["N", 0.3325, 0.4987, 0.0133], ["N", 0.4985, 0.8367, 0.0129], ["N", 0.4986, 0.3346, 0.0139], ["N", 0.6648, 0.6669, 0.0135], ["N", 0.8281, 0.0006, 0.0131], ["N", 0.662, 0.166, 0.0118], ["N", 0.8349, 0.5039, 0.0136], ["N", 0.0004, 0.8328, 0.0128], ["N", 0.9984, 0.3337, 0.0121], ["Ga", 0.1672, 0.6671, 0.0525], ["Ga", 0.3335, 0.0003, 0.0519], ["Ga", 0.1666, 0.1665, 0.0524], ["Ga", 0.3336, 0.4999, 0.0526], ["Ga", 0.5002, 0.8345, 0.0522], ["Ga", 0.4997, 0.3337, 0.0528], ["Ga", 0.6665, 0.6666, 0.0525], ["Ga", 0.832, 0.0, 0.0524], ["Ga", 0.6655, 0.1657, 0.0519], ["Ga", 0.8338, 0.5012, 0.0527], ["Ga", 0.0002, 0.8328, 0.0523], ["Ga", 0.9997, 0.3331, 0.0521], ["N", 0.0, 0.5, 0.0655], ["N", 0.1667, 0.8333, 0.0655], ["N", 0.0, 0.0, 0.0655], ["N", 0.1667, 0.3333, 0.0655], ["N", 0.3333, 0.6667, 0.0655], ["N", 0.3333, 0.1667, 0.0655], ["N", 0.5, 0.5, 0.0655], ["N", 0.6667, 0.8333, 0.0655], ["N", 0.5, 0.0, 0.0655], ["N", 0.6667, 0.3333, 0.0655], ["N", 0.8333, 0.6667, 0.0655], ["N", 0.8333, 0.1667, 0.0655], ["Ga", 0.0, 0.5, 0.1051], ["Ga", 0.1667, 0.8333, 0.1051], ["Ga", 0.0, 0.0, 0.1051], ["Ga", 0.1667, 0.3333, 0.1051], ["Ga", 0.3333, 0.6667, 0.1051], ["Ga", 0.3333, 0.1667, 0.1051], ["Ga", 0.5, 0.5, 0.1051], ["Ga", 0.6667, 0.8333, 0.1051], ["Ga", 0.5, 0.0, 0.1051], ["Ga", 0.6667, 0.3333, 0.1051], ["Ga", 0.8333, 0.6667, 0.1051], ["Ga", 0.8333, 0.1667, 0.1051], ["N", 0.1667, 0.6667, 0.118], ["N", 0.3333, 1.0, 0.118], ["N", 0.1667, 0.1667, 0.118], ["N", 0.3333, 0.5, 0.118], ["N", 0.5, 0.8333, 0.118], ["N", 0.5, 0.3333, 0.118], ["N", 0.6667, 0.6667, 0.118], ["N", 0.8333, 1.0, 0.118], ["N", 0.6667, 0.1667, 0.118], ["N", 0.8333, 0.5, 0.118], ["N", 0.0, 0.8333, 0.118], ["N", 1.0, 0.3333, 0.118], ["Ga", 0.1667, 0.6667, 0.1576], ["Ga", 0.3333, 1.0, 0.1576], ["Ga", 0.1667, 0.1667, 0.1576], ["Ga", 0.3333, 0.5, 0.1576], ["Ga", 0.5, 0.8333, 0.1576], ["Ga", 0.5, 0.3333, 0.1576], ["Ga", 0.6667, 0.6667, 0.1576], ["Ga", 0.8333, 1.0, 0.1576], ["Ga", 0.6667, 0.1667, 0.1576], ["Ga", 0.8333, 0.5, 0.1576], ["Ga", 0.0, 0.8333, 0.1576], ["Ga", 1.0, 0.3333, 0.1576], ["N", 0.0, 0.5, 0.1706], ["N", 0.1667, 0.8333, 0.1706], ["N", 0.0, 0.0, 0.1706], ["N", 0.1667, 0.3333, 0.1706], ["N", 0.3333, 0.6667, 0.1706], ["N", 0.3333, 0.1667, 0.1706], ["N", 0.5, 0.5, 0.1706], ["N", 0.6667, 0.8333, 0.1706], ["N", 0.5, 0.0, 0.1706], ["N", 0.6667, 0.3333, 0.1706], ["N", 0.8333, 0.6667, 0.1706], ["N", 0.8333, 0.1667, 0.1706], ["Ga", 0.0, 0.5, 0.2102], ["Ga", 0.1667, 0.8333, 0.2102], ["Ga", 0.0, 0.0, 0.2102], ["Ga", 0.1667, 0.3333, 0.2102], ["Ga", 0.3333, 0.6667, 0.2102], ["Ga", 0.3333, 0.1667, 0.2102], ["Ga", 0.5, 0.5, 0.2102], ["Ga", 0.6667, 0.8333, 0.2102], ["Ga", 0.5, 0.0, 0.2102], ["Ga", 0.6667, 0.3333, 0.2102], ["Ga", 0.8333, 0.6667, 0.2102], ["Ga", 0.8333, 0.1667, 0.2102], ["N", 0.1667, 0.6667, 0.2231], ["N", 0.3333, 1.0, 0.2231], ["N", 0.1667, 0.1667, 0.2231], ["N", 0.3333, 0.5, 0.2231], ["N", 0.5, 0.8333, 0.2231], ["N", 0.5, 0.3333, 0.2231], ["N", 0.6667, 0.6667, 0.2231], ["N", 0.8333, 1.0, 0.2231], ["N", 0.6667, 0.1667, 0.2231], ["N", 0.8333, 0.5, 0.2231], ["N", 0.0, 0.8333, 0.2231], ["N", 1.0, 0.3333, 0.2231], ["H", 0.3333, 1.0, 0.2438], ["H", 0.1667, 0.1667, 0.2438], ["H", 0.3333, 0.5, 0.2438], ["H", 0.5, 0.8333, 0.2438], ["H", 0.6667, 0.6667, 0.2438], ["H", 0.6667, 0.1667, 0.2438], ["H", 0.8333, 0.5, 0.2438], ["H", 0.0, 0.8333, 0.2438], ["H", 1.0, 0.3333, 0.2438], ["O", 0.1248, 0.9148, 0.8613], ["O", 0.0966, 0.2269, 0.8413], ["O", 0.0034, 0.5289, 0.9637], ["O", 0.3891, 0.8311, 0.7016], ["Nb", 0.3139, 0.8748, 0.9362], ["O", 0.8969, 0.2725, 0.8351], ["Nb", 0.6867, 0.032, 0.7721], ["Sc", 0.333, 0.0251, 0.8494], ["O", 0.2181, 0.1644, 0.6563], ["O", 0.1555, 0.8035, 0.6045], ["O", 0.1373, 0.5214, 0.8715], ["Nb", 0.8532, 0.3318, 0.6314], ["O", 0.9758, 0.8045, 0.6468], ["O", 0.314, 0.155, 0.603], ["O", 0.8395, 0.1649, 0.8853], ["O", 0.9164, 0.0487, 0.8135], ["Nb", 0.9846, 0.478, 0.8477], ["O", 0.6662, 0.2093, 0.9159], ["O", 0.9729, 0.3585, 0.9203], ["Nb", 0.4301, 0.978, 0.7199], ["O", 0.5423, 0.0017, 0.7951], ["Nb", 0.1712, 0.1588, 0.6206], ["O", 0.3485, 0.6765, 0.7841], ["O", 0.7227, 0.9436, 0.8453], ["O", 0.5391, 0.3696, 0.9169], ["O", 0.4015, 0.456, 0.8395], ["Nb", 0.0018, 0.5339, 0.9273], ["O", 0.581, 0.679, 0.8186], ["O", 0.3332, 0.693, 0.6042], ["O", 0.99, 0.3503, 0.6502], ["Nb", 0.671, 0.5061, 0.9411], ["O", 0.2743, 0.9804, 0.9132], ["O", 0.8301, 0.5256, 0.9188], ["O", 0.3628, 0.5003, 0.9217], ["Sc", 0.0225, 0.2679, 0.8037], ["O", 0.2421, 0.3534, 0.7987], ["O", 0.5245, 0.1723, 0.8656], ["O", 0.9218, 0.81, 0.8096], ["O", 0.789, 0.9855, 0.9233], ["Nb", 0.8882, 0.1102, 0.8545], ["O", 0.8035, 0.9583, 0.6487], ["O", 0.3585, 0.6655, 0.9641], ["O", 0.1859, 0.3336, 0.9632], ["O", 0.6775, 0.3458, 0.6055], ["O", 0.0049, 0.9972, 0.6061], ["Nb", 0.8051, 0.1718, 0.9244], ["Nb", 0.83, 0.8557, 0.9394], ["O", 0.1656, 0.6906, 0.6485], ["Nb", 0.6366, 0.3221, 0.8854], ["O", 0.9832, 0.0383, 0.8769], ["Nb", 0.343, 0.8174, 0.6306], ["Nb", 0.0101, 0.6698, 0.6294], ["O", 0.1761, 0.8236, 0.9621], ["O", 0.6454, 0.8078, 0.9629], ["O", 0.7115, 0.88, 0.7805], ["O", 0.3448, 0.9833, 0.6448], ["Sc", 0.3428, 0.8554, 0.787], ["O", 0.8124, 0.3877, 0.8697], ["Nb", 0.7769, 0.8544, 0.8163], ["Nb", 0.0303, 0.7616, 0.8327], ["O", 0.4354, 0.7957, 0.9169], ["Nb", 0.63, 0.4572, 0.6303], ["O", 0.3233, 0.922, 0.7521], ["Nb", 0.5885, 0.6152, 0.8556], ["Nb", 0.3183, 0.5513, 0.8113], ["O", 0.5022, 0.5009, 0.9622], ["Nb", 0.3606, 0.1109, 0.6717], ["O", 0.9524, 0.9717, 0.9653], ["O", 0.6864, 0.6494, 0.6465], ["O", 0.1211, 0.4768, 0.8173], ["O", 0.3292, 0.1443, 0.8179], ["O", 0.4943, 0.673, 0.8796], ["O", 0.7018, 0.159, 0.6486], ["O", 0.5138, 0.9766, 0.605], ["O", 0.4607, 0.9796, 0.9604], ["O", 0.8181, 0.1768, 0.9622], ["O", 0.189, 0.1814, 0.9163], ["Nb", 0.4832, 0.6751, 0.9373], ["O", 0.3466, 0.2071, 0.9635], ["O", 0.8526, 0.1944, 0.7771], ["O", 0.1668, 0.3093, 0.6054], ["O", 0.5097, 0.8535, 0.6479], ["O", 0.2589, 0.0012, 0.6987], ["O", 0.3435, 0.8571, 0.8702], ["O", 0.2153, 0.8484, 0.8185], ["O", 0.6115, 0.465, 0.8672], ["Nb", 0.2787, 0.2603, 0.8348], ["O", 0.0036, 0.651, 0.8641], ["O", 0.9822, 0.5011, 0.6047], ["O", 0.5122, 0.3279, 0.6529], ["O", 0.6757, 0.386, 0.9659], ["O", 0.1785, 0.6803, 0.9153], ["O", 0.2793, 0.1693, 0.8676], ["O", 0.9753, 0.8689, 0.9158], ["O", 0.8183, 0.1669, 0.6049], ["O", 0.3453, 0.6691, 0.8405], ["O", 0.9616, 0.5787, 0.8176], ["Nb", 0.1173, 0.0132, 0.894], ["O", 0.6617, 0.6752, 0.9234], ["O", 0.5127, 0.1447, 0.6939], ["Nb", 0.8189, 0.8128, 0.6315], ["Nb", 0.3226, 0.6932, 0.8791], ["O", 0.7003, 0.8531, 0.6042], ["O", 0.6078, 0.0192, 0.7378], ["O", 0.8371, 0.4994, 0.6448], ["O", 0.521, 0.4811, 0.6045], ["Nb", 0.3088, 0.3179, 0.9407], ["Nb", 0.6723, 0.0007, 0.6301], ["O", 0.8473, 0.68, 0.604], ["O", 0.8135, 0.6805, 0.9628], ["O", 0.7767, 0.745, 0.852]]}, "definitions": "The barrier for holes is the channel's valence edge less the insulator's, and that for electrons is the insulator's conduction edge less the channel's. By our own rule, the glass's valence edge passes over one filled level for every 20 anions, which in oxides usually puts it 0.2 to 0.7 eV under the highest, and with nitrogen can put it further. Its conduction edge passes over up to as many empty levels that are spread over fewer than ten atoms.", "run_times": ["r²SCAN and HSE06 on the channel's crystal (4 atoms): 11 s on 16 vCPUs (Intel Xeon).", "melt, quench and vibrations of the glass with PET-MAD, 6 runs (102 atoms): 826 to 1,678 s each on 4 vCPUs (AMD EPYC, Intel Xeon).", "r²SCAN relaxation of the glass in the DFT code, 6 runs (102 atoms): 285 to 1,384 s each on 16 vCPUs (AMD EPYC, Intel Xeon).", "levels of the glass in the DFT code, once with HSE06 and twice with dielectric-dependent PBE0, 6 runs (102 atoms): 397 to 755 s each on 16 vCPUs (AMD EPYC, Intel Xeon).", "melt and quench of the insulator on the channel with PET-MAD, 10 runs (279 atoms): 1,166 to 1,823 s each on 16 vCPUs (AMD EPYC).", "r²SCAN relaxation of the stack in the DFT code, 10 runs (369 atoms): 502 to 1,402 s each on 16 vCPUs (AMD EPYC, Intel Xeon)."]}